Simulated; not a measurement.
{"series": "The ions of NiBrX, in the gas", "what_changes": "the ligand X", "about": "These values are gathered from the members' own records, and the series may have further members that aren't given here. A pair of members is compared in the methods that have both. The methods disagree on it if two put it in opposite orders, each by more than any stated margin, and it's otherwise too close to tell if one is within that margin. Signs are counted likewise. A percentage is null where the mean size is within the margin. Agreement between methods doesn't show that they're right.", "quantities": [{"quantity": "the vertical ionisation energy, in eV", "methods_and_checks": ["Single points in PySCF, in a triple-zeta basis with diffuse functions (quadruple zeta for CCSD(T)), on ωB97X-D3(BJ) structures, with a shared spin–orbit shift and, unless the value is vertical, zero-point energy. A member may never have been made. The check that follows covers only the members that are marked as within it. On 24 measured vertical ionisation energies of transition metals' compounds (d⁰ and d¹⁰ halides and oxides, metallocenes and two carbonyls), ωB97M-V is off by a mean of 0.22 eV (2.3%), which passes the limit of 5% that was set beforehand, as do its trends."], "members": [{"member": "NiHBr (X = H)", "ωB97M-V": 10.3, "PBE0-D3(BJ)": 10.28, "r²SCAN-D4": 10.2, "B2GP-PLYP-D3(BJ)": 10.4, "CCSD(T)": 10.37}, {"member": "NiClBr (X = Cl)", "ωB97M-V": 10.89, "PBE0-D3(BJ)": 10.65, "r²SCAN-D4": 10.4, "B2GP-PLYP-D3(BJ)": 10.98, "CCSD(T)": 10.95}, {"member": "NiBr2 (X = Br)", "ωB97M-V": 10.72, "PBE0-D3(BJ)": 10.36, "r²SCAN-D4": 10.13, "B2GP-PLYP-D3(BJ)": 10.65, "CCSD(T)": 10.73}, {"member": "NiBr(NH2) (X = NH2, amido)", "note": "In ωB97M-V, NiBr(NH2)⁺ at the neutral's structure is a mixture of spins (⟨S²⟩ is 1.56, against 0.75 for a pure doublet), and no energy is corrected for that. The run of NiBr(NH2)⁺ at the neutral's structure with spin–orbit coupling didn't converge in its own spin, so its values lack that shift.", "ωB97M-V": 9.64, "PBE0-D3(BJ)": 9.48, "r²SCAN-D4": 9.33, "B2GP-PLYP-D3(BJ)": 9.68, "CCSD(T)": 9.67}], "agreement": {"margin": 0.05, "all methods": {"on_each_member's_sign": {"agree": 4, "disagree": 0}, "on_each_pair's_order": {"agree": 5, "disagree": 1}}, "PBE0-D3(BJ) against ωB97M-V": {"on_each_member's_sign": {"agree": 4, "disagree": 0}, "on_each_pair's_order": {"agree": 6, "disagree": 0}, "mean_difference": -0.195, "mean_absolute_difference_as_percent_of_the_mean_size": 1.9, "mean_absolute_difference_in_changes_between_members_as_percent_of_their_mean_size": 26.4}, "r²SCAN-D4 against ωB97M-V": {"on_each_member's_sign": {"agree": 4, "disagree": 0}, "on_each_pair's_order": {"agree": 5, "disagree": 1}, "mean_difference": -0.373, "mean_absolute_difference_as_percent_of_the_mean_size": 3.6, "mean_absolute_difference_in_changes_between_members_as_percent_of_their_mean_size": 39.6}, "B2GP-PLYP-D3(BJ) against ωB97M-V": {"on_each_member's_sign": {"agree": 4, "disagree": 0}, "on_each_pair's_order": {"agree": 6, "disagree": 0}, "mean_difference": 0.04, "mean_absolute_difference_as_percent_of_the_mean_size": 0.7, "mean_absolute_difference_in_changes_between_members_as_percent_of_their_mean_size": 13.4}, "CCSD(T) against ωB97M-V": {"on_each_member's_sign": {"agree": 4, "disagree": 0}, "on_each_pair's_order": {"agree": 6, "disagree": 0}, "mean_difference": 0.0425, "mean_absolute_difference_as_percent_of_the_mean_size": 0.4, "mean_absolute_difference_in_changes_between_members_as_percent_of_their_mean_size": 5.0}}}, {"quantity": "the adiabatic ionisation energy, in eV", "methods_and_checks": ["Single points in PySCF, in a triple-zeta basis with diffuse functions (quadruple zeta for CCSD(T)), on ωB97X-D3(BJ) structures, with a shared spin–orbit shift and, unless the value is vertical, zero-point energy. A member may never have been made. Each ion has the lowest form that any start reached. Other isomers weren't searched for, and may lie lower. The check that follows covers only the members that are marked as within it. On 23 measured adiabatic ionisation energies of transition metals' compounds (small oxides, carbonyls, Cp compounds and three monofluorides), ωB97M-V is off by a mean of 0.22 eV (2.9%), which passes the limit of 5% that was set beforehand, as do its trends."], "members": [{"member": "NiHBr (X = H)", "note": "NiHBr⁺ has 1 stretched or broken Ni–H bond (2.97 Å) and 1 new Br–H contact at a bonding distance (1.43 Å). So this value isn't comparable with an intact ion's.", "ωB97M-V": 8.16, "PBE0-D3(BJ)": 8.28, "r²SCAN-D4": 8.83, "B2GP-PLYP-D3(BJ)": 7.78, "CCSD(T)": 8.19}, {"member": "NiClBr (X = Cl)", "note": "In r²SCAN-D4 the adiabatic ionisation energy is above the vertical one, by up to 0.12 eV in electronic energy, which a method's own lowest structures and states couldn't give. These are single points on ωB97X-D3(BJ)'s, so at least one of the two values is poor there. The doublet of NiClBr⁺ lies too close to its quartet to be sure of its spin.", "ωB97M-V": 10.76, "PBE0-D3(BJ)": 10.63, "r²SCAN-D4": 10.47, "B2GP-PLYP-D3(BJ)": 10.82, "CCSD(T)": 10.84}, {"member": "NiBr2 (X = Br)", "note": "NiBr2⁺ has 1 new Br–Br contact at a bonding distance (2.74 Å). So this value isn't comparable with an intact ion's. The methods disagree on the spin of NiBr2⁺: the quartet is lower in r²SCAN-D4, by up to 0.31 eV. The relaxed NiBr2⁺ is taken as the doublet in every method. In r²SCAN-D4 the adiabatic ionisation energy is above the vertical one, by up to 0.42 eV in electronic energy, which a method's own lowest structures and states couldn't give. These are single points on ωB97X-D3(BJ)'s, so at least one of the two values is poor there. Its own record has more doubts.", "ωB97M-V": 10.57, "PBE0-D3(BJ)": 10.46, "r²SCAN-D4": 10.58, "B2GP-PLYP-D3(BJ)": 10.65, "CCSD(T)": 10.74}, {"member": "NiBr(NH2) (X = NH2, amido)", "note": "The methods disagree on the spin of NiBr(NH2)⁺: the quartet is lower in PBE0-D3(BJ), by up to 0.03 eV. The relaxed NiBr(NH2)⁺ is taken as the doublet in every method. In ωB97M-V, NiBr(NH2)⁺ is a mixture of spins (⟨S²⟩ is 1.67, against 0.75 for a pure doublet), and no energy is corrected for that. Its own record has more doubts.", "ωB97M-V": 9.39, "PBE0-D3(BJ)": 9.28, "r²SCAN-D4": 9.14, "B2GP-PLYP-D3(BJ)": 9.4, "CCSD(T)": 9.46}], "agreement": {"margin": 0.05, "all methods": {"on_each_member's_sign": {"agree": 4, "disagree": 0}, "on_each_pair's_order": {"agree": 5, "disagree": 1}}, "PBE0-D3(BJ) against ωB97M-V": {"on_each_member's_sign": {"agree": 4, "disagree": 0}, "on_each_pair's_order": {"agree": 6, "disagree": 0}, "mean_difference": -0.0575, "mean_absolute_difference_as_percent_of_the_mean_size": 1.2, "mean_absolute_difference_in_changes_between_members_as_percent_of_their_mean_size": 8.4}, "r²SCAN-D4 against ωB97M-V": {"on_each_member's_sign": {"agree": 4, "disagree": 0}, "on_each_pair's_order": {"agree": 5, "disagree": 1}, "mean_difference": 0.035, "mean_absolute_difference_as_percent_of_the_mean_size": 3.1, "mean_absolute_difference_in_changes_between_members_as_percent_of_their_mean_size": 35.0}, "B2GP-PLYP-D3(BJ) against ωB97M-V": {"on_each_member's_sign": {"agree": 4, "disagree": 0}, "on_each_pair's_order": {"agree": 6, "disagree": 0}, "mean_difference": -0.0575, "mean_absolute_difference_as_percent_of_the_mean_size": 1.4, "mean_absolute_difference_in_changes_between_members_as_percent_of_their_mean_size": 15.9}, "CCSD(T) against ωB97M-V": {"on_each_member's_sign": {"agree": 4, "disagree": 0}, "on_each_pair's_order": {"agree": 6, "disagree": 0}, "mean_difference": 0.0875, "mean_absolute_difference_as_percent_of_the_mean_size": 0.9, "mean_absolute_difference_in_changes_between_members_as_percent_of_their_mean_size": 4.8}}}, {"quantity": "the adiabatic electron affinity, in eV", "methods_and_checks": ["Single points in PySCF, in a triple-zeta basis with diffuse functions (quadruple zeta for CCSD(T)), on ωB97X-D3(BJ) structures, with a shared spin–orbit shift and, unless the value is vertical, zero-point energy. A member may never have been made. Each ion has the lowest form that any start reached. Other isomers weren't searched for, and may lie lower. The check that follows covers only the members that are marked as within it. On 36 measured adiabatic electron affinities of transition metals' compounds (mostly oxides and carbonyls, with only two halides), ωB97M-V is off by a mean of 0.20 eV (9.8%), which passes the limit of 12% that was set beforehand, as do its trends."], "members": [{"member": "NiHBr (X = H)", "ωB97M-V": 2.61, "PBE0-D3(BJ)": 2.46, "r²SCAN-D4": 2.39, "B2GP-PLYP-D3(BJ)": 3.05, "CCSD(T)": 2.67}, {"member": "NiClBr (X = Cl)", "ωB97M-V": 3.06, "PBE0-D3(BJ)": 2.87, "r²SCAN-D4": 2.65, "B2GP-PLYP-D3(BJ)": 3.5, "CCSD(T)": 3.11}, {"member": "NiBr2 (X = Br)", "ωB97M-V": 3.14, "PBE0-D3(BJ)": 2.94, "r²SCAN-D4": 2.69, "B2GP-PLYP-D3(BJ)": 3.59, "CCSD(T)": 3.17}, {"member": "NiBr(NH2) (X = NH2, amido)", "ωB97M-V": 2.1, "PBE0-D3(BJ)": 1.96, "r²SCAN-D4": 1.89, "B2GP-PLYP-D3(BJ)": 2.65, "CCSD(T)": 2.28}], "agreement": {"margin": 0.05, "all methods": {"on_each_member's_sign": {"agree": 4, "disagree": 0}, "on_each_pair's_order": {"agree": 5, "disagree": 0, "too_close_to_tell": 1}}, "PBE0-D3(BJ) against ωB97M-V": {"on_each_member's_sign": {"agree": 4, "disagree": 0}, "on_each_pair's_order": {"agree": 6, "disagree": 0}, "mean_difference": -0.17, "mean_absolute_difference_as_percent_of_the_mean_size": 6.2, "mean_absolute_difference_in_changes_between_members_as_percent_of_their_mean_size": 6.2}, "r²SCAN-D4 against ωB97M-V": {"on_each_member's_sign": {"agree": 4, "disagree": 0}, "on_each_pair's_order": {"agree": 5, "disagree": 0, "too_close_to_tell": 1}, "mean_difference": -0.323, "mean_absolute_difference_as_percent_of_the_mean_size": 11.8, "mean_absolute_difference_in_changes_between_members_as_percent_of_their_mean_size": 25.5}, "B2GP-PLYP-D3(BJ) against ωB97M-V": {"on_each_member's_sign": {"agree": 4, "disagree": 0}, "on_each_pair's_order": {"agree": 6, "disagree": 0}, "mean_difference": 0.47, "mean_absolute_difference_as_percent_of_the_mean_size": 17.2, "mean_absolute_difference_in_changes_between_members_as_percent_of_their_mean_size": 9.5}, "CCSD(T) against ωB97M-V": {"on_each_member's_sign": {"agree": 4, "disagree": 0}, "on_each_pair's_order": {"agree": 6, "disagree": 0}, "mean_difference": 0.08, "mean_absolute_difference_as_percent_of_the_mean_size": 2.9, "mean_absolute_difference_in_changes_between_members_as_percent_of_their_mean_size": 12.9}}}, {"quantity": "the peak of the total cross section for ionisation by electrons, in Å²", "methods_and_checks": ["The binary-encounter-Bethe (BEB) model, on PySCF's Hartree–Fock orbitals with its threshold moved to DFT's ionisation energy, or on G₀W₀'s levels from ωB97X-D3(BJ). Both have core potentials beyond Ne. On 1 measured peak cross section of a transition metal's compound, BEB on Hartree–Fock's levels is off by 0.30 Å² (2.0%), but that is too few to judge."], "members": [{"member": "NiHBr (X = H)", "BEB on Hartree–Fock's levels": 7.75, "BEB on G₀W₀'s levels": 7.96}, {"member": "NiClBr (X = Cl)", "BEB on Hartree–Fock's levels": 9.63, "BEB on G₀W₀'s levels": 10.2}, {"member": "NiBr2 (X = Br)", "BEB on Hartree–Fock's levels": 10.5, "BEB on G₀W₀'s levels": 11.2}, {"member": "NiBr(NH2) (X = NH2, amido)", "BEB on Hartree–Fock's levels": 9.3, "BEB on G₀W₀'s levels": 10.2}], "agreement": {"BEB on G₀W₀'s levels against BEB on Hartree–Fock's levels": {"on_each_member's_sign": {"agree": 4, "disagree": 0}, "on_each_pair's_order": {"agree": 5, "disagree": 0, "too_close_to_tell": 1}, "mean_difference": 0.595, "mean_absolute_difference_as_percent_of_the_mean_size": 6.4, "mean_absolute_difference_in_changes_between_members_as_percent_of_their_mean_size": 25.6}}}, {"quantity": "the mean static electronic polarisability, in Å³", "methods_and_checks": ["ωB97M-V without its VV10 term, in PySCF, with all electrons in x2c-TZVPPall and diffuse functions. The polarisability is the electronic part alone, from the dipole in small static fields. The check that follows covers only the members that are marked as within it. On 16 measured polarisabilities (of hydrides, halides, three metallocenes and OsO4), ωB97M-V is off by a mean of 0.31 Å³ (3.6%), which passes the limit of 6% that was set beforehand, as do its trends."], "members": [{"member": "NiHBr (X = H)", "ωB97M-V": 7.85}, {"member": "NiClBr (X = Cl)", "ωB97M-V": 9.57}, {"member": "NiBr2 (X = Br)", "ωB97M-V": 10.9}, {"member": "NiBr(NH2) (X = NH2, amido)", "ωB97M-V": 9.62}]}]}